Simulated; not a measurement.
{"film": "Mo3Si", "face": "Mo₃Si(110)", "precursor": "MoOCl4", "co_reactants": ["Si2Cl6", "H2"], "about": "A calculated cycle of thermal atomic layer deposition (ALD), in growth on one face of the film itself, so it says nothing of nucleation on another material. Its values are calculated, and use a measurement only where they say so. The precursor and the process may never have been tried, and volatility wasn't calculated. * marks an adsorbed species, (g) a gas and (s) a solid. Formulas show which atoms are joined, and no multiple bonds.", "caveat": "In rev-vdW-DF2's tests of this slab with Cl, CO and an adatom, a finer k-mesh than the energies' moved an energy of adsorption by up to 0.008 eV (0.5%), a wider cell (where the site was the same) by 0.005 eV (0.3%), and more held layers by 0.05 eV (3.1%), where the percentages are of those energies' mean size.", "series": ["Thermal ALD on Mo₃Si(110) with Si2Cl6 and then H2, in which the metal's precursor changes", "Thermal ALD on Mo₃Si(110) from MoOCl4, in which the co-reactant changes", "Thermal ALD from MoOCl4 and Si2Cl6 and then H2, in which the film or its face changes"], "conditions": "MoOCl4 at 10 Pa for 2 s, then Si2Cl6 at 100 Pa for 10 s, then H2 at 100 Pa for 10 s, each followed by 5 s in vacuum.", "method": {"slab": "The slab was cut from the crystal at rev-vdW-DF2's lattice (a = 4.891 Å), and is 6.7 Å thick, with its lowest 44% of atoms held and Si outermost. In rev-vdW-DF2 it had the lowest surface energy of 15 endings of 5 low-index faces that aren't polar, each in its smallest cell, at chemical potentials midway between those of the film's equilibria with its two neighbouring solids.", "dft": "Plane-wave PAW DFT in our DFT code. Each adsorbed fragment and each step was calculated alone on a slab about 11 to 14 Å wide. Learned potentials proposed poses and paths, and rev-vdW-DF2 gave the structures and the adsorbates' harmonic vibrations. r²SCAN+rVV10, optB88-vdW and RPBE are single points on those. optB88-vdW is close kin to rev-vdW-DF2, so their agreement shows little. RPBE has no dispersion, and can leave a molecule unbound on those structures, which acts as a false barrier to its landing, so its kinetics means little for bulky precursors.", "network": "The steps were listed by rule: the loss of each ligand, the scissions of small fragments, chosen transfers of H and of ligands, and the ways to volatile products. A step outside that list may be faster. A metal complex or silane that any of our cycles doses is taken only in the pose in which it lands, even where a step makes it on the face. Some have a form that is lower by 0.2 to about 2 eV, so such a step can be far too slow.", "rates": "Harmonic transition-state theory, on the adsorbates' own modes less a saddle's lowest, with those under 50 cm⁻¹ raised to that, and ideal gases with their full entropy. There's no tunnelling, and equivalent paths count once. Diffusion and a molecule's landing in its adsorbed state are assumed to have no barrier. An atom joins or leaves a solid, with no barrier, as a bare adatom. On a flat face a lone one usually lies well above the solid, so the last ligand may leave more easily at a real step or island. A metal atom can also do so with one of the face's O, as at a kink, and in a further run with one halogen. Either can give etching, which may or may not be real. Where DFT's layers of a compound film's own elements, or of Al or Zn, gather into islands, atoms also pass straight between those and the solids, which can speed etching as well as growth, though a step's values are a lone adatom's. Other atoms first have to leave theirs.", "simulation": "Our own mean-field rate equations, with 15 sites a nm² and nothing fitted to measurements, ran from the clean face for up to 100 cycles. Residues can go on building up for thousands, so even a growth that isn't marked as still changing may later fall, or stop. By-products never return, one with a metal, Si or B but no C or H leaves no faster than its vapour pressure in that functional allows (where it isn't also a reactant, and the calculated solids and 100 Pa of O2 can make it up; RPBE's is often many powers of ten above the others', and can give false etching), and the face keeps its structure. In a cycle, residues stay on top and block the face, and a solid that their chemical potentials favour is only noted. The precursor was also run by itself, on the steps that all its cycles on this face share, and once more with its metal's carbides, nitrides, oxides and phosphides free to grow and one atomic layer of the film within reach. Any carbon of its own can also become graphite, with no barrier, in a third such run, and in no other. In those three its own O, and its N except on a nitride, are crowded as its other fragments are. No other solid has a surface of its own, so the model can miss the growth of an oxide that ends a real window. The cycles ended sooner only where they repeated exactly, or were very slow to integrate. Any others are marked as still changing if their deposit varied by over 5% plus 0.005 atoms a nm² in the last 30, unless they swing. A swing's mean can depend on the time steps. The metal and each calculated compound of the film's two elements can grow, with no barrier to nucleation or to mixing, though a bare metal atom reaches a compound only through its pure solid, and one atomic layer of the earlier film can react in each cycle, or in the whole of a reactant's run by itself. Many windows rest on that depth. Si or B that nothing takes up stays adsorbed, so its dose limits itself by assumption. Bare foreign adatoms that are under 1e-20 a site name no solid, unless the face also holds islands of them, or bare carbon chains.", "crowding": "A fragment's binding weakens as in DFT's layers of it, or of one with the same two or more atoms other than H, and steeply beyond the densest, which a small cell can make too sharp for a large ligand. Any other, and NH3, is raised by the layer's spreading pressure times its van der Waals footprint, and if it's volatile by at most its binding. Any attraction in DFT's layers is left out, unless single atoms gather into islands. A gas with a calculated vapour pressure counts as volatile above 1e-4 Pa, a sharp switch that can itself start or stop the growth. Only this cycle's own layers lend their curves, so another cycle on this face may crowd the same fragment differently. A molecule that may lie on top of the layer takes almost no room, so one that evaporates slowly can pile up past a layer. A metal complex's saddle is raised as its reactants are, and any other by the mean of its two sides. There are no hydrogen bonds between unlike species, so NH3 and H2O are hindered too much. In 5678 of our rev-vdW-DF2 calculations of a fragment or a saddle in a layer of another, made after this rule was chosen, the mean rise was 0.52 eV, and 0.80 eV by this rule, whose mean error was 0.50 eV (77% of the rises' mean size). 40% of those layers were of O, CO, Cl or F, and 75% on pure metals. A full layer can jam, since a step's products need their whole size in it, which can give a false lack of growth. Growth can be very sensitive to those sizes: making one residue 7% smaller cut one cycle's a hundredfold, and giving fragments that differ only in H their own sizes, in place of one, moved some onsets by over 200 K, in several functionals alike. The model also assumes that H crowds only H, that bare metal atoms crowd only each other, that a co-reactant's own O, N, halogen, Si, B, Al or Zn species crowd only each other (but for O beside a halide or oxide precursor), and that all the rest crowd each other. In DFT's layers those groups do crowd each other. The assumption stands in for a real layer's defects and for reactions on top of it, so the groups' amounts can add up to more than a real face holds. One further run has a single group."}, "checks_against_measurements": ["This model missed our pass mark against published processes (70% of each outcome right, and temperatures within 50 K, better than guessing their median and 75% in order). So did an earlier version, whose cases guided its changes. It ran at its own doses, on flat faces, and is fitted to no case, but wasn't built blind to any. Growth counted, self-limited or not, at any temperature that the paper tried, unless one foreign solid stayed favoured. The figures are rev-vdW-DF2's. Its new cases are too few for a pass. Of 6 processes that grew the metal, it grew it in 3, but all of those are just old cases with one more dose. In 6 that grew an oxide or a nitride, it grew no metal, but nothing else either. For 7 precursors, its temperatures of decomposition were a mean 219 K from the published ones (42% of the absolute temperature; +162 K with its sign), or 120 K (23%; +40 K) if their carbon can become graphite, against 85 K for guessing their median. Many of the published ones are only upper bounds, and one is disputed. On the old cases, which are no test of the changes, it grew the metal in 19 of the 24 that did (RPBE in 4, and rev-vdW-DF2 in 2 if every adsorbate crowds every other), and wrongly in 3 of the 11 that didn't. It was off by 78 K (16%; +58 K) in 18 lowest reported temperatures of growth, against 47 K for guessing, and by 267 K (50%; +255 K) in 8 of decomposition, or 126 K (24%; +37 K) with graphite, against 86 K. Temperatures outside 50 to 650 °C count as those ends, and without graphite 9 of the 15 precursors didn't decompose below 650 °C. Most of the processes that grew the metal burn the ligands of Ru, Rh or Ir, and none confirms the model's growth from a chloride, or of a silicide or an aluminide.", "Against the tabulated enthalpies of 26 whole reactions of 12 precursors (halides, carbonyls and RuO₄), for each molecule of precursor, the mean absolute error was 1.57 eV (47% of the mean size) in rev-vdW-DF2, 1.59 (47%) in r²SCAN+rVV10, 1.94 (57%) in optB88-vdW and 1.76 (52%) in RPBE. Every one was too far uphill in every method, so the methods' spread doesn't show this error. VASP repeated three of them in all but RPBE, and was a further 0.05 to 0.36 eV uphill (2% to 13% of the error). In rev-vdW-DF2, 93 differences between them of over 0.3 eV (5.1 on average) were 15% off, and 95% had the right sign. So rev-vdW-DF2 missed our pass mark (0.5 eV and 15%). For 3 that burn two precursors' ligands, the mean absolute error was 5.53 eV (8.9% of the mean size) in rev-vdW-DF2, 4.46 (7.1%) in r²SCAN+rVV10, 5.67 (9.1%) in optB88-vdW and 4.88 (7.8%) in RPBE. So rev-vdW-DF2 missed our pass mark (the same).", "Against 15 barriers of small molecules on Ru, Rh, Ir and NiAl, derived from measurements (three are those of functionals that match molecular beams, one of them RPBE), the mean absolute error was 0.41 eV (46% of the mean size) in rev-vdW-DF2, 0.50 (55%) in r²SCAN+rVV10, 0.35 (39%) in optB88-vdW and 0.16 (18%) in RPBE. On average rev-vdW-DF2 put the 7 from the gas 0.56 eV (77%) too low, the 5 splittings on the surface 0.29 eV (31%) too low and the 3 recombinations 0.28 eV (22%) too high. In rev-vdW-DF2, 29 differences between them of over 0.2 eV (0.87 on average) were 58% off, and 86% had the right sign. So rev-vdW-DF2 missed our pass mark (0.2 eV and 25%, with differences under 50% off and 85% right in sign). RPBE met it. Trends between faces are barely tested. No measured case had a halogen, a precursor or a large ligand, or was on Mo or a silicide.", "Against 9 binding energies of H, O and small molecules on Ru, Rh and Ir, derived from measurements, the mean absolute error was 0.33 eV (29% of the mean size) in rev-vdW-DF2, 0.49 (43%) in r²SCAN+rVV10, 0.33 (29%) in optB88-vdW and 0.29 (25%) in RPBE. In rev-vdW-DF2, all of them were too strong. RPBE's error is mostly that of NH₃ and two alkanes, which it binds too weakly or not at all. In rev-vdW-DF2, 7 differences between them of over 0.2 eV (0.61 on average) were 25% off, and 100% had the right sign. So rev-vdW-DF2 missed our pass mark (0.2 eV and 25%, with differences under 50% off and 85% right in sign). Trends between faces are barely tested. No measured case had a halogen, a precursor or a large ligand, or was on Mo or a compound."], "this_network": {"fragments": 49, "steps": {"with a saddle": 70, "with no saddle on their lowest proposed path": 4, "with an estimated top": 3, "dropped, since a fragment of theirs falls apart by itself": 1}, "layers": 9}, "how_steps_are_given": "Each functional's list is the reaction energy and the barrier (electronic, in eV), and log10 of the rate constant per second at 200, 300 and 400 °C. All are for the bare face, and count from reactants that lie apart, so crowding changes them. A rate is the constant times each reactant's coverage, and a landing's is for one site at its dose's pressure. The bonds and the prefactor are rev-vdW-DF2's, and the prefactor goes with the electronic barrier at 300 °C. The lists of fastest steps rank only scissions, chosen transfers and desorption, and not additions or most other reverse steps, which may be faster.", "cycle": {"simulation": "rev-vdW-DF2's at 350 °C", "outcome": "self-limited growth, off the film's composition; a dose converts or removes nearly all of the main solid within reach, so the amounts may depend on that assumed depth", "its last cycle's balance for each Mo atom, to two figures, without traces but with side reactions, which an endless supply of gas can make huge": "110 MoOCl4(g) + 60 Si2Cl6(g) + 3 H2(g) → MoSi2(s) + 11 MoCl4(g) + 84 MoOCl3(g) + 10 MoO2Cl2(g) + 85 SiCl4(g) + 33 SiCl2(g) + 30 Cl2(g) + 2.8 HCl(g) + 1.6 H2O(g)", "doubt": "For its gases to leave at 350 °C, the model's crowding has to weaken their binding: Cl2's by at least 1.8 eV. On a real face they may stay, or react in another way.", "route": "One closed route along that cycle's net flows, for one unit of MoSi2. Others run beside it, so its net reaction needn't be the balance.", "net": {"reaction": "MoOCl4(g) + 6 Si2Cl6(g) + H2(g) → MoSi2(s) + 10 SiCl4(g) + H2O(g)", "electronic energy, and free energy at 200, 300 and 400 °C with each gas at 1 bar, in eV": {"rev-vdW-DF2": [-4.1, -5.51, -5.79, -6.05], "r²SCAN+rVV10": [-4.88, -6.28, -6.56, -6.83], "optB88-vdW": [-3.32, -4.73, -5.01, -5.27], "RPBE": [-4.15, -5.55, -5.83, -6.1]}, "agreement": "The functionals agree on the sign at 300 °C, where they differ by up to 1.55 eV, or 27% of its mean size.", "by_other_methods": {"about": "Enthalpy at 298 K, partly from measurement. The gases and the solid's free atoms are in each method, in Gaussians, with rev-vdW-DF2's vibrations. The atoms condense by their elements' measured enthalpies of sublimation (CRC Handbook, 2000), and a compound forms from its elements in rev-vdW-DF2. It has no spin–orbit coupling, whose lowering of a heavy atom would put deposition further downhill. No rate or simulation uses it. Against the tabulated enthalpies of 12 reductions of gaseous halides and oxides by H₂, the mean absolute error was 0.46 eV (20% of the mean size) in ωB97M-V, 0.55 (23%) in ωB97M(2) and 0.35 (15%) in CCSD(T). So ωB97M-V missed our pass mark (0.5 eV and 15%). On the 26 reactions by which the slabs' methods were checked, the mean absolute error was 0.72 eV (21% of the mean size) in ωB97M-V, 0.85 (25%) in ωB97M(2) and 0.32 (9.4%) in CCSD(T). On the 3 that burn ligands, the mean absolute error was 1.68 eV (2.7% of the mean size) in ωB97M-V, 1.68 (2.7%) in ωB97M(2) and 0.32 (2.1%) in CCSD(T) (on the 1 that gave a value). No scored case had Rh or Ir.", "enthalpy_at_25_°C_eV": {"CCSD(T)": -6.64, "ωB97M-V": -6.98, "ωB97M(2)": -6.14}}}, "doses": [{"dose": "MoOCl4", "sum": "1/2 MoSi2(s) + MoOCl4(g) → 3/2 Mo(s) + SiCl4(g) + O*", "steps": [{"step": "MoOCl4(g) → MoOCl4*", "rev-vdW-DF2": [-3.48, 0.0, 3.7, 3.7, 3.6], "r²SCAN+rVV10": [-3.67, 0.0, 3.7, 3.7, 3.6], "optB88-vdW": [-3.5, 0.0, 3.7, 3.7, 3.6], "RPBE": [-1.64, 0.0, 3.7, 3.7, 3.6]}, {"step": "MoOCl4* → MoOCl3* + Cl*", "rev-vdW-DF2": [-0.45, 0.08, 11.8, 11.9, 12.1], "r²SCAN+rVV10": [-0.44, 0.06, 12.0, 12.1, 12.2], "optB88-vdW": [-0.39, 0.05, 12.0, 12.1, 12.2], "RPBE": [-0.2, 0.01, 12.5, 12.5, 12.5], "bonds_at_the_saddle": "Mo–Cl 3.22 Å", "log10_prefactor": 12.6}, {"step": "MoOCl3* → MoOCl2* + Cl*", "rev-vdW-DF2": [-0.19, 0.14, 11.7, 11.9, 12.1], "r²SCAN+rVV10": [-0.18, 0.18, 11.3, 11.6, 11.8], "optB88-vdW": [-0.19, 0.12, 11.8, 12.1, 12.2], "RPBE": [-0.49, 0.0, 13.0, 13.1, 13.1], "bonds_at_the_saddle": "Mo–Cl 3.65 Å", "log10_prefactor": 13.1}, {"step": "MoOCl2* → MoOCl* + Cl*", "rev-vdW-DF2": [-0.03, 0.13, 11.4, 11.7, 11.8], "r²SCAN+rVV10": [-0.09, 0.12, 11.5, 11.7, 11.9], "optB88-vdW": [-0.02, 0.14, 11.3, 11.6, 11.8], "RPBE": [-0.2, 0.21, 10.6, 11.0, 11.2], "bonds_at_the_saddle": "Mo–Cl 2.75 Å", "log10_prefactor": 12.8}, {"step": "MoOCl* → MoO* + Cl*", "rev-vdW-DF2": [0.6, 3.1, 4.7, 5.9], "r²SCAN+rVV10": [0.75, 0.97, 2.0, 3.8, 5.1], "optB88-vdW": [0.62, 0.89, 2.9, 4.6, 5.7], "RPBE": [0.63, 1.02, 1.5, 3.4, 4.7], "bonds_at_the_saddle": "Mo–Cl 3.73 Å", "log10_prefactor": 12.4}, {"step": "MoO* → Mo(s) + O*, as at a kink, with no saddle by assumption", "reaction_energy_eV": {"rev-vdW-DF2": -0.57, "r²SCAN+rVV10": -0.6, "optB88-vdW": -0.57, "RPBE": -0.37}}, {"step": "5/7 MoSi2(s) → 1/7 Mo5Si3(s) + Si*", "times": "7/10", "reaction_energy_eV": {"rev-vdW-DF2": 0.2, "r²SCAN+rVV10": 0.25, "optB88-vdW": 0.17, "RPBE": 0.26}}, {"step": "3/4 Mo5Si3(s) → 5/4 Mo3Si(s) + Si*", "times": "2/15", "reaction_energy_eV": {"rev-vdW-DF2": 0.36, "r²SCAN+rVV10": 0.43, "optB88-vdW": 0.37, "RPBE": 0.46}}, {"step": "Mo3Si(s) → 3 Mo(s) + Si*", "times": "1/6", "reaction_energy_eV": {"r²SCAN+rVV10": 1.03, "optB88-vdW": 0.8, "RPBE": 0.95}}, {"step": "Cl* + Si* → SiCl*", "rev-vdW-DF2": [0.14, 0.37, 8.5, 9.2, 9.6], "r²SCAN+rVV10": [0.07, 0.43, 7.8, 8.7, 9.2], "optB88-vdW": [0.07, 0.35, 8.7, 9.4, 9.8], "RPBE": [-0.12, 0.26, 9.6, 10.1, 10.5], "bonds_at_the_saddle": "Si–Cl 2.30 Å", "log10_prefactor": 12.5}, {"step": "SiCl* + Cl* → SiCl2*", "rev-vdW-DF2": [-0.01, 0.41, 8.0, 8.8, 9.3], "r²SCAN+rVV10": [0.02, 0.48, 7.3, 8.2, 8.8], "optB88-vdW": [-0.05, 0.39, 8.2, 9.0, 9.5], "RPBE": [0.03, 0.33, 8.8, 9.5, 9.9], "bonds_at_the_saddle": "Cl–Si 2.25 Å", "log10_prefactor": 12.4}, {"step": "SiCl2* + Cl* → SiCl3*", "rev-vdW-DF2": [-0.09, 0.25, 10.3, 10.8, 11.1], "r²SCAN+rVV10": [-0.09, 0.33, 9.4, 10.0, 10.5], "optB88-vdW": [-0.14, 0.22, 10.6, 11.0, 11.3], "RPBE": [-0.15, 0.29, 9.8, 10.4, 10.8], "bonds_at_the_saddle": "Si–Cl 3.01 Å", "log10_prefactor": 12.9}, {"step": "SiCl3* + Cl* → SiCl4*", "note": "Its top is the highest of several saddles.", "rev-vdW-DF2": [1.21, 1.47, -3.3, -0.5, 1.4], "r²SCAN+rVV10": [1.04, 1.39, -2.5, 0.1, 2.0], "optB88-vdW": [1.14, 1.47, -3.3, -0.5, 1.4], "RPBE": [0.78, 1.41, -2.6, 0.0, 1.9], "bonds_at_the_saddle": "Si–Cl 2.14 Å", "log10_prefactor": 12.4}, {"step": "SiCl4* → SiCl4(g)", "rev-vdW-DF2": [0.43, 0.43, 11.7, 12.3, 12.7], "r²SCAN+rVV10": [0.47, 0.47, 11.3, 11.9, 12.4], "optB88-vdW": [0.54, 0.54, 10.6, 11.3, 11.9], "RPBE": [-0.3, 0.0, 13.0, 13.1, 13.1], "log10_prefactor": 16.1}]}, {"dose": "Si2Cl6", "sum": "3/2 Mo(s) + 6 Si2Cl6(g) → 3/2 MoSi2(s) + 9 SiCl4(g)", "steps": [{"step": "Si2Cl6(g) → Si2Cl6*", "times": "6", "rev-vdW-DF2": [-0.66, 0.0, 4.7, 4.7, 4.6], "r²SCAN+rVV10": [-0.71, 0.0, 4.7, 4.7, 4.6], "optB88-vdW": [-0.74, 0.0, 4.7, 4.7, 4.6], "RPBE": [0.93, 0.93, -10.2, -8.2, -6.8]}, {"step": "Si2Cl6* → 2 SiCl3*", "times": "6", "note": "Its top isn't a converged saddle, but is held where a learned potential's was.", "rev-vdW-DF2": [-2.06, 0.08, 12.7, 12.8, 12.9], "r²SCAN+rVV10": [-1.88, 0.56, 7.5, 8.5, 9.2], "optB88-vdW": [-2.0, 0.24, 10.9, 11.3, 11.6], "RPBE": [-2.04, 0.69, 6.2, 7.4, 8.3], "log10_prefactor": 13.5}, {"step": "SiCl3* → SiCl2* + Cl*", "times": "3", "rev-vdW-DF2": [0.09, 0.33, 9.5, 10.1, 10.6], "r²SCAN+rVV10": [0.09, 0.42, 8.7, 9.4, 10.0], "optB88-vdW": [0.14, 0.35, 9.3, 10.0, 10.4], "RPBE": [0.15, 0.45, 8.3, 9.2, 9.7], "bonds_at_the_saddle": "Si–Cl 3.01 Å", "log10_prefactor": 13.1}, {"step": "SiCl2* → SiCl* + Cl*", "times": "3", "rev-vdW-DF2": [0.01, 0.42, 8.3, 9.1, 9.6], "r²SCAN+rVV10": [-0.02, 0.46, 7.8, 8.7, 9.3], "optB88-vdW": [0.05, 0.44, 8.1, 8.9, 9.5], "RPBE": [-0.03, 0.31, 9.5, 10.0, 10.4], "bonds_at_the_saddle": "Cl–Si 2.25 Å", "log10_prefactor": 12.7}, {"step": "SiCl* → Cl* + Si*", "times": "3", "rev-vdW-DF2": [-0.14, 0.24, 10.0, 10.4, 10.7], "r²SCAN+rVV10": [-0.07, 0.36, 8.7, 9.3, 9.8], "optB88-vdW": [-0.07, 0.27, 9.6, 10.1, 10.5], "RPBE": [0.12, 0.39, 8.4, 9.1, 9.6], "bonds_at_the_saddle": "Si–Cl 2.30 Å", "log10_prefactor": 12.5}, {"step": "SiCl3* + Cl* → SiCl4*", "times": "9", "values": "as above"}, {"step": "SiCl4* → SiCl4(g)", "times": "9", "values": "as above"}, {"step": "1/2 Mo(s) + Si* → 1/2 MoSi2(s)", "times": "3", "reaction_energy_eV": {"rev-vdW-DF2": -0.33, "r²SCAN+rVV10": -0.4, "optB88-vdW": -0.3, "RPBE": -0.4}}]}, {"dose": "H2", "sum": "H2(g) + O* → H2O(g)", "steps": [{"step": "H2(g) → H2*", "rev-vdW-DF2": [-0.38, 0.0, 5.8, 5.7, 5.7], "r²SCAN+rVV10": [-0.45, 0.0, 5.8, 5.7, 5.7], "optB88-vdW": [-0.32, 0.0, 5.8, 5.7, 5.7], "RPBE": [-0.16, 0.0, 4.8, 4.7, 4.7]}, {"step": "H2* + O* → OH* + H*", "rev-vdW-DF2": [0.16, 0.51, 7.7, 8.6, 9.2], "r²SCAN+rVV10": [0.08, 0.5, 7.8, 8.6, 9.2], "optB88-vdW": [0.2, 0.52, 7.6, 8.5, 9.1], "RPBE": [-0.05, 0.49, 7.9, 8.7, 9.3], "bonds_at_the_saddle": "H–H 0.95 Å, H–O 1.37 Å", "log10_prefactor": 13.0}, {"step": "2 OH* → H2O* + O*", "rev-vdW-DF2": [0.32, 0.32, 8.4, 9.1, 9.6], "r²SCAN+rVV10": [0.36, 0.36, 8.0, 8.7, 9.3], "optB88-vdW": [0.35, 0.35, 8.1, 8.8, 9.4], "RPBE": [0.6, 0.6, 5.4, 6.6, 7.5], "bonds_at_the_saddle": "O–H 1.22 Å, H–O 1.22 Å", "log10_prefactor": 11.9}, {"step": "H2O* → H2O(g)", "rev-vdW-DF2": [0.6, 0.6, 9.9, 10.8, 11.4], "r²SCAN+rVV10": [0.7, 0.7, 8.9, 10.0, 10.7], "optB88-vdW": [0.6, 0.6, 9.8, 10.8, 11.4], "RPBE": [0.2, 0.2, 13.0, 13.1, 13.1], "log10_prefactor": 16.1}, {"step": "H* + O* → OH*", "rev-vdW-DF2": [-0.04, 0.97, 3.9, 5.6, 6.8], "r²SCAN+rVV10": [-0.08, 1.03, 3.3, 5.1, 6.4], "optB88-vdW": [-0.07, 0.99, 3.7, 5.5, 6.7], "RPBE": [-0.34, 0.9, 4.6, 6.2, 7.3], "bonds_at_the_saddle": "O–H 1.38 Å", "log10_prefactor": 14.1}]}]}, "competing_reactions": {"fastest_steps_of_each_reactant_and_ligand": {"MoOCl4*": [{"step": "MoOCl4* → MoOCl3* + Cl*", "values": "as above"}, {"step": "MoOCl4* → MoCl4* + O*", "rev-vdW-DF2": [-0.13, 0.47, 8.1, 8.9, 9.6], "r²SCAN+rVV10": [-0.05, 0.45, 8.3, 9.1, 9.7], "optB88-vdW": [-0.12, 0.46, 8.2, 9.1, 9.7], "RPBE": [-0.07, 0.45, 8.3, 9.2, 9.7], "bonds_at_the_saddle": "Mo–O 2.76 Å", "log10_prefactor": 13.1}, {"step": "MoOCl4* + Si* → MoOCl3* + SiCl*", "rev-vdW-DF2": [-0.31, 0.64, 6.0, 7.2, 8.1], "r²SCAN+rVV10": [-0.37, 0.73, 5.1, 6.5, 7.4], "optB88-vdW": [-0.32, 0.67, 5.7, 7.0, 7.8], "RPBE": [-0.32, 0.49, 7.6, 8.5, 9.2], "bonds_at_the_saddle": "Mo–Cl 3.46 Å, Cl–Si 2.52 Å", "log10_prefactor": 12.9}, {"step": "MoOCl4* → MoOCl4(g)", "rev-vdW-DF2": [3.48, 3.48, -18.2, -11.9, -7.5], "r²SCAN+rVV10": [3.67, 3.67, -20.2, -13.5, -8.9], "optB88-vdW": [3.5, 3.5, -18.3, -12.0, -7.6], "RPBE": [1.64, 1.64, 1.5, 4.4, 6.4], "log10_prefactor": 18.8}], "Si2Cl6*": [{"step": "Si2Cl6* → 2 SiCl3*", "values": "as above"}, {"step": "Si2Cl6* → SiCl2SiCl3* + Cl*", "note": "Its top is the highest of several saddles.", "rev-vdW-DF2": [-1.39, 0.02, 11.9, 12.0, 12.0], "r²SCAN+rVV10": [-1.23, 0.07, 11.5, 11.6, 11.7], "optB88-vdW": [-1.33, 0.05, 11.6, 11.7, 11.8], "RPBE": [-1.27, 0.13, 10.8, 11.1, 11.2], "bonds_at_the_saddle": "Si–Cl 2.13 Å", "log10_prefactor": 12.2}, {"step": "Si2Cl6* → Si2Cl6(g)", "rev-vdW-DF2": [0.66, 0.66, 10.9, 11.9, 12.6], "r²SCAN+rVV10": [0.71, 0.71, 10.4, 11.5, 12.3], "optB88-vdW": [0.74, 0.74, 10.0, 11.2, 12.0], "RPBE": [-0.93, 0.0, 13.0, 13.1, 13.1], "log10_prefactor": 17.7}], "H2*": [{"step": "H2* → H2(g)", "rev-vdW-DF2": [0.38, 0.38, 11.6, 12.2, 12.5], "r²SCAN+rVV10": [0.45, 0.45, 10.9, 11.5, 12.0], "optB88-vdW": [0.32, 0.32, 12.2, 12.6, 12.9], "RPBE": [0.16, 0.16, 13.0, 13.1, 13.1], "log10_prefactor": 15.5}, {"step": "H2* → 2 H*", "rev-vdW-DF2": [0.2, 0.24, 10.7, 11.1, 11.3], "r²SCAN+rVV10": [0.16, 0.26, 11.1, 11.4, 11.6], "optB88-vdW": [0.27, 0.27, 9.9, 10.4, 10.7], "RPBE": [0.3, 0.3, 9.7, 10.2, 10.6], "bonds_at_the_saddle": "H–H 1.39 Å", "log10_prefactor": 13.2}, {"step": "H2* + O* → OH* + H*", "values": "as above"}]}, "the_precursor_alone": {"about": "One dose and purge of the precursor on the clean face at 400 °C, in rev-vdW-DF2's simulation.", "gases_given_off_less_taken_up_per_nm2": {"MoOCl4(g)": -230, "MoOCl3(g)": 220, "Cl2(g)": 97, "MoCl4(g)": 16, "SiCl4(g)": 3.8, "MoO2Cl2(g)": 2.1, "Cl(g)": 0.0054}, "left_on_each_nm2": {"O*": 11, "Cl*": 0.33, "MoO2*": 0.07}, "doubt": "For its gases to leave at 400 °C, the model's crowding has to weaken their binding: Cl2's by at least 1.6 eV. On a real face they may stay, or react in another way.", "one_of_its_routes": "MoOCl4(g) → MoOCl3(g) + 1/2 Cl2(g)", "steps": [{"step": "MoOCl4(g) → MoOCl4*", "values": "as above"}, {"step": "MoOCl4* → MoOCl3* + Cl*", "values": "as above"}, {"step": "MoOCl3* → MoOCl3(g)", "rev-vdW-DF2": [3.24, 3.24, -13.8, -8.0, -3.9], "r²SCAN+rVV10": [3.25, 3.25, -13.9, -8.0, -4.0], "optB88-vdW": [3.18, 3.18, -13.2, -7.4, -3.4], "RPBE": [1.2, 1.2, 8.0, 10.0, 11.4], "log10_prefactor": 20.5}, {"step": "2 Cl* → Cl2(g)", "times": "1/2", "note": "No minimum was found for Cl2*, whose pieces stand for it.", "rev-vdW-DF2": [3.86, 3.86, -25.1, -18.1, -13.2], "r²SCAN+rVV10": [4.08, 4.08, -27.5, -20.1, -14.9], "optB88-vdW": [3.89, 3.89, -25.5, -18.4, -13.5], "RPBE": [3.16, 3.16, -17.6, -11.9, -7.9], "log10_prefactor": 15.8}]}, "by_thermodynamics": {"about": "Each reactant's most favourable overall reaction by itself or with the film, whatever its rate, among the calculated solids and this network's gases, by rev-vdW-DF2's free energy at 300 °C.", "MoOCl4": {"reaction": "1/2 Mo3Si(s) + MoOCl4(g) → 2 MoCl2(s) + 1/2 SiO2(s) + 1/2 Mo(s)", "electronic energy, and free energy at 200, 300 and 400 °C with each gas at 1 bar, in eV": {"rev-vdW-DF2": [-3.54, -2.34, -2.11, -1.88], "r²SCAN+rVV10": [-4.07, -2.88, -2.65, -2.42], "optB88-vdW": [-3.91, -2.71, -2.48, -2.25], "RPBE": [-2.03, -0.84, -0.61, -0.38]}, "agreement": "The functionals agree on the sign at 300 °C, where they differ by up to 2.04 eV, or 104% of its mean size."}, "Si2Cl6": {"reaction": "5/8 Mo3Si(s) + Si2Cl6(g) → 3/8 Mo5Si3(s) + 3/2 SiCl4(g)", "electronic energy, and free energy at 200, 300 and 400 °C with each gas at 1 bar, in eV": {"rev-vdW-DF2": [-0.46, -0.73, -0.78, -0.82], "r²SCAN+rVV10": [-0.54, -0.81, -0.86, -0.91], "optB88-vdW": [-0.35, -0.62, -0.67, -0.72], "RPBE": [-0.49, -0.76, -0.81, -0.86]}, "agreement": "The functionals agree on the sign at 300 °C, where they differ by up to 0.19 eV, or 24% of its mean size."}, "H2": "none"}, "decomposition_in_the_gas": {"method": "Single points in Gaussian bases in our DFT code, on PBE0-D3(BJ) structures, for the single steps that a search with the learned potential OrbMol-v2 found likeliest. Saddles have transition-state theory's rates, and bonds that break without one a ceiling, from rejoining at every collision. The rates are for 10 Pa of the vapour in 100 Pa of N2, and are forward ones alone, so less is lost where the products rejoin. Surfaces, chains and routes of several steps aren't counted, and can be far faster. Against 5 measured rates of silanes' and aluminium alkyls' eliminations at high pressure, the rates were off by a mean factor of 18.1 in ωB97M-V, 19.8 in PBE0-D3(BJ) and 86.0 in r²SCAN-D4. As free-energy barriers, in ωB97M-V, 8 differences between them of over 0.2 eV (0.68 on average) were 29% off, and 100% had the right sign. So ωB97M-V missed our pass mark (tenfold, with differences under 50% off and 85% right in sign). No transition metal's rate was checked, nor the slowing at low pressure. These rates aren't in the simulation.", "MoOCl4": {"fastest_at_400_°C": "MoOCl4 → MoOCl3 + Cl", "log10 of a ceiling on the calculated channels' forward rate per second at 200, 300 and 400 °C": {"ωB97M-V": [-3.8, -0.9, 1.0], "PBE0-D3(BJ)": [-5.6, -2.3, -0.1], "r²SCAN-D4": [-8.2, -4.3, -1.8], "ωB97M(2)": [-5.7, -2.4, -0.2], "CCSD(T)": [-4.7, -1.6, 0.4]}}, "Si2Cl6": {"fastest_at_400_°C": "Si2Cl6 → SiCl4 + SiCl2", "log10 of the calculated channels' forward rate per second at 200, 300 and 400 °C": {"ωB97M-V": [-7.2, -3.5, -1.0], "PBE0-D3(BJ)": [-7.7, -3.9, -1.3], "r²SCAN-D4": [-7.7, -4.0, -1.3], "ωB97M(2)": [-8.3, -4.4, -1.7], "CCSD(T)": [-8.8, -4.8, -2.1]}}, "H2": {"fastest_at_400_°C": "H2 → 2 H", "log10 of a ceiling on the calculated channels' forward rate per second at 200, 300 and 400 °C": {"ωB97M-V": [-39.8, -31.6, -25.8], "PBE0-D3(BJ)": [-38.0, -30.1, -24.5], "r²SCAN-D4": [-39.4, -31.3, -25.6], "ωB97M(2)": [-39.8, -31.6, -25.8], "CCSD(T)": [-40.2, -31.9, -26.1]}}}}, "simulated_growth": {"about": "Simulated every 25 °C. Growth is the metal's atoms a nm² in the last cycle, and counts from 0.15. It's unlimited, as in chemical vapour deposition, if it's over 30 or if a dose of the precursor by itself still deposits over a quarter as much after 200 to 1,900 s of it, on the shared steps, which lack any traps or routes that this cycle's add. That deposit may then still be changing, by tenfold or more. What one reactant deposits otherwise is named at about that share, and etching is a net loss of the metal. Such rates assume an endless supply of gas. Self-limited growth needn't be saturated, since the cycle may clear the residues that stop a reactant by itself. A window is where growth is self-limited, the metal's share of the deposit is within 9 at.% of the film's, the precursor doesn't go on depositing with its residues, and no foreign solid is named. One is named only if it's favoured at the end of every dose (in unlimited growth, of the precursor's), among the elements and the incomplete set of compounds, nearly all binary, that were calculated. The face also has to hold over one atom a nm² of each of its foreign elements, even if only in whole ligands, so a solid may be favoured within a window too. Of several, the one that gains most for each of its atoms is named, though another may be more stable. Where the cycles swing, and no solid passes that test in all of them, one that passes it in over half of them is named. All four functionals put every checked deposition from a halide, a carbonyl or RuO4 too far uphill, by about half of its enthalpy's mean size, so a lack of growth, or etching, may be false even where they agree.", "doubt": "SiO leaves as fast as its vapour pressure in the model allows at 550 to 650 °C in rev-vdW-DF2; 550 to 650 °C in optB88-vdW. That rate is an upper bound, and the pressure can be several powers of ten off, so any etching, onset or end of growth there is unsure. At 350 °C in r²SCAN+rVV10; 400 °C in optB88-vdW the cycles don't settle, but swing, and their mean is given. Such swings need the model's uniform layer, and may not be real. Up to 400 °C the film is etched as MoOCl3 in only some functionals (75 to 400 °C in RPBE), so that may be their error. Up to 400 °C the film is etched as MoO2Cl2 in only some functionals (200 to 250 and 400 °C in rev-vdW-DF2; 225 to 300 and 400 °C in optB88-vdW), so that may be their error. In rev-vdW-DF2 at 200 to 400 °C a dose converts or removes nearly all of the main solid in the one layer within reach, so with a deeper reach it might go on. Near or below the simulated amounts of O*, DFT's layers rebuild the face or react, so their saturation is unsure, and a real face may go on reacting.", "rev-vdW-DF2": {"outcomes": {"50 to 175 °C": "no growth of Mo3Si, with solid SiO2 favoured", "200 °C": "etching, with solid SiO2 favoured; a dose converts or removes nearly all of the main solid within reach, so the amounts may depend on that assumed depth", "225 to 250 °C": "etching; a dose converts or removes nearly all of the main solid within reach, so the amounts may depend on that assumed depth", "275 °C": "no growth of Mo3Si; a dose converts or removes nearly all of the main solid within reach, so the amounts may depend on that assumed depth", "300 to 375 °C": "self-limited growth, off the film's composition; a dose converts or removes nearly all of the main solid within reach, so the amounts may depend on that assumed depth", "400 to 650 °C": "etching; a dose converts or removes nearly all of the main solid within reach, so the amounts may depend on that assumed depth"}, "°C": [100, 150, 200, 250, 300, 350, 400], "Mo in a cycle": [0, 0, -0.45, -0.43, 0.17, 1.1, -2.2], "Si in a cycle": [0, 0, -0.15, -0.14, 0.34, 2.2, -0.78], "Mo from the precursor alone": [0, 0, 0, 0, 0, 0, 0], "at_275_°C_where_the_cycles_give_no_growth": {"left_on_each_nm2": {"O*": 3.4, "Si*": 2.1, "SiO*": 0.27}}}, "r²SCAN+rVV10": {"outcomes": {"50 to 250 °C": "no growth of Mo3Si, with solid SiO2 favoured", "275 to 300 °C": "no growth of Mo3Si, with solid MoO2 favoured; a dose converts or removes nearly all of the main solid within reach, so the amounts may depend on that assumed depth", "325 to 350 °C": "no growth of Mo3Si; a dose converts or removes nearly all of the main solid within reach, so the amounts may depend on that assumed depth", "375 to 525 °C": "self-limited growth, off the film's composition; a dose converts or removes nearly all of the main solid within reach, so the amounts may depend on that assumed depth", "550 to 650 °C": "etching; a dose converts or removes nearly all of the main solid within reach, so the amounts may depend on that assumed depth"}, "°C": [100, 150, 200, 250, 300, 350, 400], "Mo in a cycle": [0, 0, 0, 0, 0, 0.1, 1.9], "Si in a cycle": [-0.029, 0, 0, 0, 0.034, 1.2, 3.9], "Mo from the precursor alone": [0, 0, 0, 0, 0, 0, 0], "where_the_film_loses_almost_only_Si,_which_can't_last": "100 °C", "where_the_layer_swings_from_cycle_to_cycle_so_that_the_last_ones'_mean_is_given": "300 to 375 °C", "at_350_°C_where_the_cycles_give_no_growth": {"left_on_each_nm2": {"O*": 12, "Si*": 0.39, "SiO*": 0.32}}}, "optB88-vdW": {"outcomes": {"50 to 200 °C": "no growth of Mo3Si, with solid SiO2 favoured", "225 to 300 °C": "etching; a dose converts or removes nearly all of the main solid within reach, so the amounts may depend on that assumed depth", "325 to 375 °C": "self-limited growth, off the film's composition; a dose converts or removes nearly all of the main solid within reach, so the amounts may depend on that assumed depth", "400 to 650 °C": "etching; a dose converts or removes nearly all of the main solid within reach, so the amounts may depend on that assumed depth"}, "°C": [100, 150, 200, 250, 300, 350, 400], "Mo in a cycle": [0, 0, 0, -0.46, -0.27, 0.34, -1.5], "Si in a cycle": [0, 0, 0, -0.15, -0.092, 0.62, -0.51], "Mo from the precursor alone": [0, 0, 0, 0, 0, 0, 0], "where_the_layer_swings_from_cycle_to_cycle_so_that_the_last_ones'_mean_is_given": "375 to 400 °C", "at_200_°C_where_the_cycles_give_no_growth": {"left_on_each_nm2": {"O*": 13, "SiCl3*": 1.1}}}, "RPBE": {"outcomes": {"50 to 75 °C": "etching", "100 to 150 °C": "etching; a dose converts or removes nearly all of the main solid within reach, so the amounts may depend on that assumed depth", "175 to 200 °C": "etching", "225 to 650 °C": "etching; a dose converts or removes nearly all of the main solid within reach, so the amounts may depend on that assumed depth"}, "°C": [100, 150, 200, 250, 300, 350, 400], "Mo in a cycle": [-1.0, -3.8, -2.2, -11, -11, -11, -11], "Si in a cycle": [-0.34, -1.3, -0.74, -3.8, -3.8, -3.8, -3.8], "Mo from the precursor alone": [-0.0055, 0, "etches all within reach", "etches all within reach", "etches all within reach", "etches all within reach", "etches all within reach"]}, "rev-vdW-DF2, if every adsorbate crowds every other": {"50 °C": "no growth of Mo3Si, with solid MoCl2 favoured", "75 to 225 °C": "no growth of Mo3Si, with solid SiO2 favoured", "250 to 400 °C": "etching, with solid SiO2 favoured", "425 to 650 °C": "etching; a dose converts or removes nearly all of the main solid within reach, so the amounts may depend on that assumed depth"}, "rev-vdW-DF2, if a metal atom can join or leave the film with one halogen, as at a kink": {"50 °C": "etching", "75 to 100 °C": "etching, with solid SiO2 favoured", "125 to 200 °C": "etching, with solid SiO2 favoured; a dose converts or removes nearly all of the main solid within reach, so the amounts may depend on that assumed depth", "225 to 650 °C": "etching; a dose converts or removes nearly all of the main solid within reach, so the amounts may depend on that assumed depth"}}, "one_simulated_cycle": {"about": "Cycle 100 of rev-vdW-DF2's simulation at 350 °C, on each nm². Only the largest amounts are given.", "doses": [{"dose": "MoOCl4", "gases_given_off_less_taken_up": {"MoOCl4(g)": -120, "MoOCl3(g)": 94, "Cl2(g)": 34, "SiCl4(g)": 14, "MoCl4(g)": 12, "MoO2Cl2(g)": 10, "SiCl2(g)": 1.0}, "left_after_its_purge": {"O*": 9.1, "Cl*": 1.4, "MoOCl*": 0.06}, "change_in_solids": {"Mo(s)": 7.4, "MoSi2(s)": -5.0}}, {"dose": "Si2Cl6", "gases_given_off_less_taken_up": {"SiCl4(g)": 82, "Si2Cl6(g)": -68, "SiCl2(g)": 36, "MoO2Cl2(g)": 1.1, "MoOCl3(g)": 0.38, "MoCl4(g)": 0.0083}, "left_after_its_purge": {"O*": 5.8, "Si*": 3.4, "Cl*": 3.0, "SiO*": 0.99, "SiCl*": 0.11}, "change_in_solids": {"Mo(s)": -7.4, "MoSi2(s)": 6.1}}, {"dose": "H2", "gases_given_off_less_taken_up": {"H2(g)": -3.3, "HCl(g)": 3.2, "H2O(g)": 1.8}, "left_after_its_purge": {"O*": 4.5, "Si*": 4.0, "SiO*": 0.56}, "change_in_solids": {}}]}, "simulated_window_up_to_400_°C": {"rev-vdW-DF2": "none", "r²SCAN+rVV10": "none", "optB88-vdW": "none", "RPBE": "none", "agreement": "No functional has one.", "rev-vdW-DF2, if every adsorbate crowds every other": "none", "rev-vdW-DF2, if a metal atom can join or leave the film with one halogen, as at a kink": "none", "self-limited growth, without the window's other conditions": {"rev-vdW-DF2": "300 to 375 °C", "r²SCAN+rVV10": "375 to 400 °C", "optB88-vdW": "325 to 375 °C", "RPBE": "none"}}}